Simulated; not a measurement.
{"formula": "SrGa4Al3", "space_group": "P4/mmm", "property": "electric field gradients and quadrupole couplings", "method": {"name": "r²SCAN", "program": "dft", "known_error": "In our tests on 74 crystals, 83 quadrupole couplings of various elements lay typically 10% from the measured ones, and within 25% four times in five, though small ones can be far off."}, "notes": ["The gradients are for atoms at rest. Vzz is the tensor's principal value of largest size. A coupling is the size of eQVzz/h, for the isotope's tabulated quadrupole moment Q (Stone, IAEA, INDC(NDS)-0833, 2021). A site's number counts its element's sites in the structure's order."], "caution": "Some of these results are doubtful; see the notes after them.", "values": {"sites": {"Sr": {"Vzz_1e21_V_per_m2": -0.48, "asymmetry": 0.0, "isotope": "87Sr", "quadrupole_coupling_size_MHz": 3.57, "highest_NQR_line_MHz": 0.595}, "Ga": {"Vzz_1e21_V_per_m2": -4.28, "asymmetry": 0.08, "isotope": "69Ga", "quadrupole_coupling_size_MHz": 17.7, "highest_NQR_line_MHz": 8.86}, "Al1": {"Vzz_1e21_V_per_m2": -0.02}, "Al2": {"Vzz_1e21_V_per_m2": -1.27, "asymmetry": 0.0, "Vzz_axis": "along c (towards a neighbouring Al)", "isotope": "27Al", "quadrupole_coupling_size_MHz": 4.51, "highest_NQR_line_MHz": 1.35}}}, "structure": {"cell": {"a": 4.678, "c": 7.622}, "sites": [["Sr", "1a", 0, 0, 0], ["Ga", "4i", 0, 0.5, 0.3281], ["Al", "1b", 0, 0, 0.5], ["Al", "2h", 0.5, 0.5, 0.1703]], "relaxed_in": "r²SCAN", "starting_structure": "a calculated one from the Alexandria database"}, "ground_state": {"method": "r²SCAN", "program": "dft", "energy_above_hull_meV_per_atom": 87, "magnetic_order": "none"}, "notes_on_the_results": {"notes": ["At Al1, a coarser mesh of k-points changes the gradient by 29%.", "By Löwdin's projections, Al1's p orbital along the axis of Vzz holds 0.68 electrons, and the two across it 0.66 each on average; Al2's p orbital along the axis of Vzz holds 0.74 electrons, and the two across it 0.70 each on average. These counts move charge from anions to cations, so they compare only between sites with like neighbours, and to about 0.03 electron. In our tests an imbalance of under 0.2 electron followed the gradient poorly.", "At Sr and Ga, a coarser mesh of k-points may change the gradient by up to a quarter, or by 0.04 × 10²¹ V/m² where it is small.", "At Al1 the asymmetry comes out as 0.00, with Vzz along c, and 27Al's coupling and highest NQR line as 0.075 and 0.023 MHz. Only Vzz is given as a value, and it shows only that the gradient is near zero, since in a metal so small a one may be mostly the k-mesh's noise."]}, "run_times": {"this_property": ["r²SCAN single point with electric field gradients (8 atoms, 2,366 k-points): 11 s on 16 vCPUs (Intel Xeon).", "r²SCAN single point with electric field gradients (8 atoms, 1,210 k-points): 24 s on 4 vCPUs (Intel Xeon).", "r²SCAN single point (8 atoms, 512 k-points): 12 s on 4 vCPUs (AMD EPYC).", "Together these used 5.3 vCPU-minutes."]}}